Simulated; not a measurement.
{"formula": "Sr3Ga3Ge2NbO14", "space_group": "P321", "property": "large polarons", "method": {"name": "r²SCAN, by Fröhlich's model and Feynman's solution of it, from the band masses, the Born charges and the vibrations at Γ", "program": "dft", "known_error": "In our tests on six simple semiconductors and halides, the electrons' coupling lay within 20% of the value that follows from measurements in five (listed by Devreese, arXiv:cond-mat/0004497) and was half of it in CuCl (whose measured phonon we took from memory), and holes, edges of d or f bands and compounds of Pb, Bi or Po weren't tested."}, "notes": ["Masses are in electron masses, at the polar phonons' energy from each band edge, and α is the Fröhlich coupling. The model leaves out short-range forces, which can trap a carrier whatever its α.", "Here k is in the reciprocal vectors of the cell that is given.", "The remaining notes are on the crystal's structure and ground state.", "In a wide-gap oxide of Ti, V, Nb, Ta, Mo or W, the gap in r²SCAN is typically 0 to 15% below the measured edge of absorption, by our tests."], "structure": {"cell": {"a": 8.39, "c": 5.12}, "sites": [["Sr", "3e", 0.4246, 0, 0], ["Ga", "3f", 0.7519, 0, 0.5], ["Ge", "2d", "1/3", "2/3", 0.4686], ["Nb", "1a", 0, 0, 0], ["O", "2d", "1/3", "2/3", 0.8034], ["O", "6g", 0.0897, 0.2183, 0.7666], ["O", "6g", 0.1586, 0.695, 0.3201]], "relaxed_in": "r²SCAN", "starting_structure": "a calculated one from the Materials Cloud three-dimensional crystals database, as copied in the data set Massive Atomic Diversity"}, "values": {"electron_frohlich_coupling": 3.48, "electron_polaron_binding_meV": 199, "electron_polaron_mass_m_e": 2.1, "hole_frohlich_coupling": null, "hole_polaron_binding_meV": null, "hole_polaron_mass_m_e": null, "mean_longitudinal_polar_phonon_meV": 54}, "ground_state": {"method": "r²SCAN", "program": "dft", "energy_above_hull_meV_per_atom": 0, "magnetic_order": "none"}, "notes_on_the_results": {"notes": ["ε∞ is 3.45 and ε₀ is 14.9, and 1/ε∞ − 1/ε₀, as a mean over directions, is 0.221. The longitudinal polar modes that screen most lie between 23 and 101 meV. One mean stands for them only roughly.", "Electrons, at Γ: the conductivity mass is 0.80, and α uses ⟨√m⟩² = 0.89. Summed over the polar modes, α is 3.48, and with a mean phonon of 54 meV the length √(ħ/2mω) is 8.9 Å. The polaron is bound by 199 meV, and its mass is 2.1. With the band's anisotropy, the coupling is taken to add to the polaron's mass as α = 4.08 would in a round band. By direction and band, the masses run from about 0.43 to 1.5 or more, so one mass stands for them only roughly.", "Holes, at a point near k = (0, 0, 0.38): the conductivity mass is 3.8, and α uses ⟨√m⟩² = 4.3. Summed over the polar modes, α is 7.65, and with a mean phonon of 54 meV the length √(ħ/2mω) is 4.0 Å. The polaron is bound by 496 meV, and its mass is 240. With the band's anisotropy, the coupling is taken to add to the polaron's mass as α = 9.02 would in a round band. By direction and band, the masses run from about 2.1 to 7.2 or more, so one mass stands for them only roughly. The polaron's binding and mass are unsure, since so strongly coupled a carrier may well trap itself and hop, which a large polaron's model doesn't describe. None of these numbers for the holes counts as a value, since in r²SCAN another valley, or a flat stretch of the band, lies within 0.05 eV of their edge, and the model leaves that out."]}, "run_times": {"this_property": ["r²SCAN DFPT Γ-point phonons, permittivity and Born charges with their ground state (23 atoms, 36 k-points, 6×6×6 k-mesh for the field's response in a reduced basis): 9.9 min on 16 vCPUs (Intel Xeon).", "r²SCAN single point with band energies, 2 runs (23 atoms, 36 k-points): 16 s (bands at 56 k-points) and 18 s (bands at 70 k-points) on 16 vCPUs (AMD EPYC).", "r²SCAN single point with band energies, 3 runs (23 atoms, 36 k-points, bands at 22 k-points): 26 s each on 4 vCPUs (AMD EPYC), summing to 78 s.", "Together these used 2.9 vCPU-hours."]}}